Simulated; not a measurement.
{"series": "The ions of Sc(NH2)ₙ, in the gas", "what_changes": "the number of NH2 ligands, n", "about": "These values are gathered from the members' own records, and the series may have further members that aren't given here. A pair of members is compared in the methods that have both. The methods disagree on it if two put it in opposite orders, each by more than any stated margin, and it's otherwise too close to tell if one is within that margin. Signs are counted likewise. A percentage is null where the mean size is within the margin. Agreement between methods doesn't show that they're right.", "quantities": [{"quantity": "the vertical ionisation energy, in eV", "methods_and_checks": ["Single points in PySCF, in a triple-zeta basis with diffuse functions (quadruple zeta for CCSD(T)), on ωB97X-D3(BJ) structures, with a shared spin–orbit shift and, unless the value is vertical, zero-point energy. A member may never have been made. The check that follows covers only the members that are marked as within it. On 24 measured vertical ionisation energies of transition metals' compounds (d⁰ and d¹⁰ halides and oxides, metallocenes and two carbonyls), ωB97M-V is off by a mean of 0.22 eV (2.3%), which passes the limit of 5% that was set beforehand, as do its trends."], "members": [{"member": "Sc(NH2)", "note": "ωB97M-V is 0.42 eV from CCSD(T) for this value, so the main value is unsure. In the reference determinant of CCSD(T), Sc(NH2) is a mixture of spins (⟨S²⟩ is 0.28, against 0.00 for a pure singlet), which makes CCSD(T) and B2GP-PLYP-D3(BJ) less sure.", "ωB97M-V": 6.06, "PBE0-D3(BJ)": 5.95, "r²SCAN-D4": 5.87, "B2GP-PLYP-D3(BJ)": 6.18, "CCSD(T)": 6.48}, {"member": "Sc(NH2)2", "ωB97M-V": 5.81, "PBE0-D3(BJ)": 5.85, "r²SCAN-D4": 5.74, "B2GP-PLYP-D3(BJ)": 5.88, "CCSD(T)": 5.93}, {"member": "Sc(NH2)3", "ωB97M-V": 9.04, "PBE0-D3(BJ)": 8.45, "r²SCAN-D4": 8.13, "B2GP-PLYP-D3(BJ)": 8.86, "CCSD(T)": 9.1}], "agreement": {"margin": 0.05, "all methods": {"on_each_member's_sign": {"agree": 3, "disagree": 0}, "on_each_pair's_order": {"agree": 3, "disagree": 0}}, "PBE0-D3(BJ) against ωB97M-V": {"on_each_member's_sign": {"agree": 3, "disagree": 0}, "on_each_pair's_order": {"agree": 3, "disagree": 0}, "mean_difference": -0.22, "mean_absolute_difference_as_percent_of_the_mean_size": 3.5, "mean_absolute_difference_in_changes_between_members_as_percent_of_their_mean_size": 19.5}, "r²SCAN-D4 against ωB97M-V": {"on_each_member's_sign": {"agree": 3, "disagree": 0}, "on_each_pair's_order": {"agree": 3, "disagree": 0}, "mean_difference": -0.39, "mean_absolute_difference_as_percent_of_the_mean_size": 5.6, "mean_absolute_difference_in_changes_between_members_as_percent_of_their_mean_size": 26.0}, "B2GP-PLYP-D3(BJ) against ωB97M-V": {"on_each_member's_sign": {"agree": 3, "disagree": 0}, "on_each_pair's_order": {"agree": 3, "disagree": 0}, "mean_difference": 0.00333, "mean_absolute_difference_as_percent_of_the_mean_size": 1.8, "mean_absolute_difference_in_changes_between_members_as_percent_of_their_mean_size": 9.3}, "CCSD(T) against ωB97M-V": {"on_each_member's_sign": {"agree": 3, "disagree": 0}, "on_each_pair's_order": {"agree": 3, "disagree": 0}, "mean_difference": 0.2, "mean_absolute_difference_as_percent_of_the_mean_size": 2.9, "mean_absolute_difference_in_changes_between_members_as_percent_of_their_mean_size": 11.1}}}, {"quantity": "the adiabatic ionisation energy, in eV", "methods_and_checks": ["Single points in PySCF, in a triple-zeta basis with diffuse functions (quadruple zeta for CCSD(T)), on ωB97X-D3(BJ) structures, with a shared spin–orbit shift and, unless the value is vertical, zero-point energy. A member may never have been made. Each ion has the lowest form that any start reached. Other isomers weren't searched for, and may lie lower. The check that follows covers only the members that are marked as within it. On 23 measured adiabatic ionisation energies of transition metals' compounds (small oxides, carbonyls, Cp compounds and three monofluorides), ωB97M-V is off by a mean of 0.22 eV (2.9%), which passes the limit of 5% that was set beforehand, as do its trends."], "members": [{"member": "Sc(NH2)", "note": "ωB97M-V is 0.42 eV from CCSD(T) for this value, so the main value is unsure. In the reference determinant of CCSD(T), Sc(NH2) is a mixture of spins (⟨S²⟩ is 0.28, against 0.00 for a pure singlet), which makes CCSD(T) and B2GP-PLYP-D3(BJ) less sure.", "ωB97M-V": 6.07, "PBE0-D3(BJ)": 5.95, "r²SCAN-D4": 5.87, "B2GP-PLYP-D3(BJ)": 6.19, "CCSD(T)": 6.49}, {"member": "Sc(NH2)2", "ωB97M-V": 5.71, "PBE0-D3(BJ)": 5.74, "r²SCAN-D4": 5.63, "B2GP-PLYP-D3(BJ)": 5.8, "CCSD(T)": 5.85}, {"member": "Sc(NH2)3", "ωB97M-V": 8.39, "PBE0-D3(BJ)": 8.12, "r²SCAN-D4": 7.95, "B2GP-PLYP-D3(BJ)": 8.38, "CCSD(T)": 8.47}], "agreement": {"margin": 0.05, "all methods": {"on_each_member's_sign": {"agree": 3, "disagree": 0}, "on_each_pair's_order": {"agree": 3, "disagree": 0}}, "PBE0-D3(BJ) against ωB97M-V": {"on_each_member's_sign": {"agree": 3, "disagree": 0}, "on_each_pair's_order": {"agree": 3, "disagree": 0}, "mean_difference": -0.12, "mean_absolute_difference_as_percent_of_the_mean_size": 2.1, "mean_absolute_difference_in_changes_between_members_as_percent_of_their_mean_size": 11.2}, "r²SCAN-D4 against ωB97M-V": {"on_each_member's_sign": {"agree": 3, "disagree": 0}, "on_each_pair's_order": {"agree": 3, "disagree": 0}, "mean_difference": -0.24, "mean_absolute_difference_as_percent_of_the_mean_size": 3.6, "mean_absolute_difference_in_changes_between_members_as_percent_of_their_mean_size": 13.4}, "B2GP-PLYP-D3(BJ) against ωB97M-V": {"on_each_member's_sign": {"agree": 3, "disagree": 0}, "on_each_pair's_order": {"agree": 3, "disagree": 0}, "mean_difference": 0.0667, "mean_absolute_difference_as_percent_of_the_mean_size": 1.1, "mean_absolute_difference_in_changes_between_members_as_percent_of_their_mean_size": 4.9}, "CCSD(T) against ωB97M-V": {"on_each_member's_sign": {"agree": 3, "disagree": 0}, "on_each_pair's_order": {"agree": 3, "disagree": 0}, "mean_difference": 0.213, "mean_absolute_difference_as_percent_of_the_mean_size": 3.2, "mean_absolute_difference_in_changes_between_members_as_percent_of_their_mean_size": 12.7}}}, {"quantity": "the adiabatic electron affinity, in eV", "methods_and_checks": ["Single points in PySCF, in a triple-zeta basis with diffuse functions (quadruple zeta for CCSD(T)), on ωB97X-D3(BJ) structures, with a shared spin–orbit shift and, unless the value is vertical, zero-point energy. A member may never have been made. Each ion has the lowest form that any start reached. Other isomers weren't searched for, and may lie lower. The check that follows covers only the members that are marked as within it. On 36 measured adiabatic electron affinities of transition metals' compounds (mostly oxides and carbonyls, with only two halides), ωB97M-V is off by a mean of 0.20 eV (9.8%), which passes the limit of 12% that was set beforehand, as do its trends."], "members": [{"member": "Sc(NH2)", "note": "In the reference determinant of CCSD(T), Sc(NH2) is a mixture of spins (⟨S²⟩ is 0.28, against 0.00 for a pure singlet), which makes CCSD(T) and B2GP-PLYP-D3(BJ) less sure.", "ωB97M-V": 0.43, "PBE0-D3(BJ)": 0.53, "r²SCAN-D4": 0.49, "B2GP-PLYP-D3(BJ)": 0.41, "CCSD(T)": 0.36}, {"member": "Sc(NH2)2", "ωB97M-V": 0.63, "PBE0-D3(BJ)": 0.55, "r²SCAN-D4": 0.47, "B2GP-PLYP-D3(BJ)": 0.64, "CCSD(T)": 0.82}, {"member": "Sc(NH2)3", "note": "In ωB97M-V the anion lies above the neutral and a free electron, so it's at best metastable.", "ωB97M-V": -0.04, "PBE0-D3(BJ)": 0.11, "r²SCAN-D4": 0.15, "B2GP-PLYP-D3(BJ)": 0.07, "CCSD(T)": 0.15}], "agreement": {"margin": 0.05, "all methods": {"on_each_member's_sign": {"agree": 2, "disagree": 0, "too_close_to_tell": 1}, "on_each_pair's_order": {"agree": 2, "disagree": 0, "too_close_to_tell": 1}}, "PBE0-D3(BJ) against ωB97M-V": {"on_each_member's_sign": {"agree": 2, "disagree": 0, "too_close_to_tell": 1}, "on_each_pair's_order": {"agree": 2, "disagree": 0, "too_close_to_tell": 1}, "mean_difference": 0.0567, "mean_absolute_difference_as_percent_of_the_mean_size": 30.0, "mean_absolute_difference_in_changes_between_members_as_percent_of_their_mean_size": 34.3}, "r²SCAN-D4 against ωB97M-V": {"on_each_member's_sign": {"agree": 2, "disagree": 0, "too_close_to_tell": 1}, "on_each_pair's_order": {"agree": 2, "disagree": 0, "too_close_to_tell": 1}, "mean_difference": 0.03, "mean_absolute_difference_as_percent_of_the_mean_size": 37.3, "mean_absolute_difference_in_changes_between_members_as_percent_of_their_mean_size": 52.2}, "B2GP-PLYP-D3(BJ) against ωB97M-V": {"on_each_member's_sign": {"agree": 2, "disagree": 0, "too_close_to_tell": 1}, "on_each_pair's_order": {"agree": 3, "disagree": 0}, "mean_difference": 0.0333, "mean_absolute_difference_as_percent_of_the_mean_size": 12.7, "mean_absolute_difference_in_changes_between_members_as_percent_of_their_mean_size": 19.4}, "CCSD(T) against ωB97M-V": {"on_each_member's_sign": {"agree": 2, "disagree": 0, "too_close_to_tell": 1}, "on_each_pair's_order": {"agree": 3, "disagree": 0}, "mean_difference": 0.103, "mean_absolute_difference_as_percent_of_the_mean_size": 40.9, "mean_absolute_difference_in_changes_between_members_as_percent_of_their_mean_size": 38.8}}}, {"quantity": "the peak of the total cross section for ionisation by electrons, in Å²", "methods_and_checks": ["The binary-encounter-Bethe (BEB) model, on PySCF's Hartree–Fock orbitals with its threshold moved to DFT's ionisation energy, or on G₀W₀'s levels from ωB97X-D3(BJ). Both have core potentials beyond Ne. On 1 measured peak cross section of a transition metal's compound, BEB on Hartree–Fock's levels is off by 0.30 Å² (2.0%), but that is too few to judge."], "members": [{"member": "Sc(NH2)", "note": "In the reference determinant of CCSD(T), Sc(NH2) is a mixture of spins (⟨S²⟩ is 0.28, against 0.00 for a pure singlet), which makes CCSD(T) and B2GP-PLYP-D3(BJ) less sure.", "BEB on Hartree–Fock's levels": 8.32, "BEB on G₀W₀'s levels": 8.51}, {"member": "Sc(NH2)2", "BEB on Hartree–Fock's levels": 9.69, "BEB on G₀W₀'s levels": 10.8}, {"member": "Sc(NH2)3", "BEB on Hartree–Fock's levels": 11.6, "BEB on G₀W₀'s levels": 13.1}], "agreement": {"BEB on G₀W₀'s levels against BEB on Hartree–Fock's levels": {"on_each_member's_sign": {"agree": 3, "disagree": 0}, "on_each_pair's_order": {"agree": 3, "disagree": 0}, "mean_difference": 0.933, "mean_absolute_difference_as_percent_of_the_mean_size": 9.5, "mean_absolute_difference_in_changes_between_members_as_percent_of_their_mean_size": 39.9}}}, {"quantity": "the mean static electronic polarisability, in Å³", "methods_and_checks": ["ωB97M-V without its VV10 term, in PySCF, with all electrons in x2c-TZVPPall and diffuse functions. The polarisability is the electronic part alone, from the dipole in small static fields. The check that follows covers only the members that are marked as within it. On 16 measured polarisabilities (of hydrides, halides, three metallocenes and OsO4), ωB97M-V is off by a mean of 0.31 Å³ (3.6%), which passes the limit of 6% that was set beforehand, as do its trends."], "members": [{"member": "Sc(NH2)", "note": "In the reference determinant of CCSD(T), Sc(NH2) is a mixture of spins (⟨S²⟩ is 0.28, against 0.00 for a pure singlet), which makes CCSD(T) and B2GP-PLYP-D3(BJ) less sure.", "ωB97M-V": 17.1}, {"member": "Sc(NH2)2", "ωB97M-V": 15.9}, {"member": "Sc(NH2)3", "ωB97M-V": 9.92}]}]}